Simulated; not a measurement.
{"formula": "LiBa4Ga5Se12", "space_group": "P-42_1c", "property": "relaxed structure and ground state", "method": {"name": "PBE0", "program": "dft", "in_general": "The crystal is relaxed with density functional theory in a plane-wave PAW code, using PBE0, a hybrid functional with a quarter of exact exchange, with spin. DFT starts from a learned potential's guess (PET-MAD or PET-OMat) where that lies near the starting structure, and from the starting structure too where the guess goes far. A few collinear magnetic orders are tried wherever a moment survives, and the relaxation keeps the starting symmetry unless such an order lowers it. All this is at 0 K, for perfectly ordered crystals, without zero-point energy, spin–orbit coupling, a Hubbard U or long-range dispersion forces. Here r²SCAN relaxes each crystal first and searches its magnetic orders. PBE0 then relaxes it again on a coarser k-mesh, and its energy is corrected to the usual mesh by the change that r²SCAN shows between the two. In HSE06, where we tested it, that leaves an error of about 2 meV per atom in an insulator, and up to 20 in a metal. Where both functionals give a crystal no moments and a gap of over 0.15 eV, and r²SCAN shows that the coarser mesh displaces its structure, that is corrected in the same way.", "caveats": ["PBE0 is meant for wide gaps. In our tests, those that it put under 5 eV were 0.5 eV too wide on average, though ZnO's and AgCl's were a little too narrow."]}, "structure": {"cell": {"a": 13.735, "c": 6.547}, "sites": [["Li", "2a", 0, 0, 0], ["Ba", "8e", 0.0204, 0.3073, 0.0528], ["Ga", "2b", 0, 0, 0.5], ["Ga", "8e", 0.143, 0.7563, 0.5526], ["Se", "8e", 0.0149, 0.6421, 0.5522], ["Se", "8e", 0.0961, 0.9042, 0.733], ["Se", "8e", 0.1962, 0.7921, 0.2082]], "relaxed_in": "PBE0", "starting_structure": "a measured one from the Crystallography Open Database", "before_relaxation": {"space_group": "P-42_1c", "cell": {"a": 13.591, "c": 6.515}, "sites": [["Li", "2a", 0, 0, 0], ["Ba", "8e", 0.0224, 0.2997, 0.0478], ["Ga", "2b", 0, 0, 0.5], ["Ga", "8e", 0.1416, 0.7566, 0.553], ["Se", "8e", 0.0123, 0.6405, 0.5455], ["Se", "8e", 0.0896, 0.9, 0.7392], ["Se", "8e", 0.196, 0.7919, 0.2097]]}}, "values": {"volume_Å3_per_atom": 28.07, "density_g_per_cm3": 4.98, "formation_energy_eV_per_atom": -1.415, "band_gap_eV": 3.54, "least_direct_gap_eV": 3.54, "magnetic_order": "none"}, "measured": ["Measured at 93 K: a = 13.591 Å and c = 6.515 Å (Yin et al., Dalton Transactions, 2012; COD 7018053). The relaxed volume is 2.6% larger. In the measured cell, the relaxed fractional coordinates put every atom within 0.12 Å of its measured place."], "notes_on_the_results": {"notes": ["Relaxed LiBa₄Ga₅Se₁₂: space group P-42_1c, 44 atoms in the primitive cell, 28.07 Å³ per atom, 4.98 g/cm³", "Neighbours: Li has 4 Se at 2.56 Å [LiSe₄ tetrahedron, angles 94 to 118°]. Ba has 9 Se (7 at 3.30 to 3.45 and 2 at 3.92 to 4.20 Å) and 3 Ga (1 at 3.86 and 2 at 4.06 Å) [1 more Se at 4.85 Å]. Ga1 and Ga2 have 4 Se at 2.36 to 2.44 Å [GaSe₄ tetrahedron, angles 101 to 114°]. Se1 has 1 Ga at 2.36 Å and 4 Ba (1 at 3.30, 1 at 3.31 and 2 at 3.38 Å). Se2 has 2 Ga at 2.41 and 2.44 Å, 1 Li at 2.56 Å and 2 Ba at 3.38 and 3.92 Å. Se3 has 2 Ga at 2.42 and 2.43 Å (109° apart) and 3 Ba (1 at 3.43, 1 at 3.45 and 1 at 4.20 Å). The shortest Li–Ga distance is 3.27 Å and Ga–Ga 3.90 Å.", "Formation energy: −1.415 eV per atom, from bcc Li (space group Im-3m), bcc Ba (space group Im-3m), α-Ga (space group Cmce) and trigonal Se (space group P3_121).", "Magnetism: no moments.", "r²SCAN had relaxed the crystal to 28.05 Å³ per atom.", "Band gap (PBE0): 3.54 eV, direct, at Γ. On this structure r²SCAN's gap is 2.40 eV, and direct. PBE0 is meant for wide gaps. In our tests, those that it put under 5 eV were 0.5 eV too wide on average, though ZnO's and AgCl's were a little too narrow."]}, "run_times": {"this_calculation": ["The learned potential PET-MAD, first guess at the structure, which DFT may not use (44 atoms): 14 s on 4 vCPUs (Intel Xeon).", "r²SCAN single point, 3 runs (44 atoms): from 24 s (32 k-points) to 31 s (8 k-points, spin-polarised) on 16 vCPUs (AMD EPYC), summing to 80 s.", "r²SCAN single point (44 atoms, 4 k-points): 51 s on 4 vCPUs (Intel Xeon).", "r²SCAN relaxation (44 atoms, 8 k-points, 5 steps): 27 s on 16 vCPUs (AMD EPYC).", "PBE0 relaxation (44 atoms, 4 k-points, 5 steps): 3.5 min on 32 vCPUs (AMD EPYC).", "r²SCAN single point with band energies, 2 runs (44 atoms, 8 k-points): 18 s (bands at 5 k-points) and 95 s (bands at 46 k-points) on 16 vCPUs (AMD EPYC).", "PBE0 single point with band energies (44 atoms, 4 k-points, bands at 2 k-points): 78 s on 32 vCPUs (AMD EPYC).", "Together these used 3.6 vCPU-hours."]}}